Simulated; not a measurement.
{"series": "on bare Ru(0001): SiMe₃L dissociates at its bond to L", "what_changes": "the ligand L", "about": "These values are gathered from the members' own records, and the series may have further members that aren't given here. A pair of members is compared in the methods that have both. The methods disagree on it if two put it in opposite orders, each by more than any stated margin, and it's otherwise too close to tell if one is within that margin. Signs are counted likewise. A percentage is null where the mean size is within the margin. Agreement between methods doesn't show that they're right.", "quantities": [{"quantity": "the reaction energy, in eV", "methods_and_checks": ["Plane-wave PAW DFT on slabs in the DFT code, with no zero-point terms. A learned potential proposed the structures, r²SCAN+rVV10 converged them, and any other method is a single point on those. This sort of step missed our check against measurements. Against 10 barriers from the gas to the dissociation of H₂, CH₄ and NH₃ on elemental metals, derived from experiments, r²SCAN+rVV10 was off by 0.34 eV on average (55% of their mean size), and too low in 9. Of 24 differences over 0.3 eV between those cases, r²SCAN+rVV10 had the right sign in 24, and was off by 0.26 eV (35%) on average. Most of the references are for a rigid face, where ours relaxes. That of H₂ on Ru is on the way in from the gas, where ours is a later saddle. No precursor was checked. RPBE has no dispersion term, so can put a state that dispersion binds, as it does a large adsorbed molecule, far too high. The methods' agreement is therefore also counted without it."], "members": [{"member": "H", "r²SCAN+rVV10": -2.14, "rev-vdW-DF2": -1.75, "RPBE": -0.33}, {"member": "NMe₂", "note": "In RPBE another of its products lies lower.", "r²SCAN+rVV10": -2.16, "rev-vdW-DF2": -1.74, "RPBE": 0.41}], "agreement": {"margin": 0.03, "all methods but RPBE": {"on_each_member's_sign": {"agree": 2, "disagree": 0}, "on_each_pair's_order": {"agree": 0, "disagree": 0, "too_close_to_tell": 1}}, "all methods": {"on_each_member's_sign": {"agree": 1, "disagree": 1}, "on_each_pair's_order": {"agree": 0, "disagree": 0, "too_close_to_tell": 1}}, "rev-vdW-DF2 against r²SCAN+rVV10": {"on_each_member's_sign": {"agree": 2, "disagree": 0}, "on_each_pair's_order": {"agree": 0, "disagree": 0, "too_close_to_tell": 1}, "mean_difference": 0.405, "mean_absolute_difference_as_percent_of_the_mean_size": 18.8, "mean_absolute_difference_in_changes_between_members_as_percent_of_their_mean_size": null}, "RPBE against r²SCAN+rVV10": {"on_each_member's_sign": {"agree": 1, "disagree": 1}, "on_each_pair's_order": {"agree": 0, "disagree": 0, "too_close_to_tell": 1}, "mean_difference": 2.19, "mean_absolute_difference_as_percent_of_the_mean_size": 101.9, "mean_absolute_difference_in_changes_between_members_as_percent_of_their_mean_size": null}}}]}